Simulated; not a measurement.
{"formula": "ZnO", "space_group": "P6_3mc", "property": "a dopant's or impurity's charge states, levels and formation energy", "of": {"defect": "Si on Zn's site"}, "series": ["Guests on Zn's site in ZnO (P6_3mc)", "Si on Zn's site in different crystals"], "results": {"r²SCAN": {"method": {"name": "r²SCAN supercell at one k-point, searched from several starting structures in PBEsol, corrected for its size, and set against HSE06's band edges, with the energies of the states that are stable or nearly so from a larger supercell of 140 atoms", "program": "VASP 6.6.1 for the supercells and the alignment of the band edges, and our DFT code for the host's permittivities, gap in HSE06 and competing phases, with our own scripts for the search, the relaxations and the size correction", "known_error": "As it's run here, against 16 measured levels of s and p elements on a site (12 in Si or Ge), this method was 0.09 eV off on average, or 7% of the gap (34% at worst), where guessing mid-gap is 31% off. That passed our mark. It gave no value for 2 more. The tests of the method as it's run here weren't blind: the calculation, and our rules for which values count, were refined after results on those cases had been seen, though nothing was fitted to them. Formation energies were checked only for 8 interstitial 3d metals in Si, and were 0.43 eV (16%) from measured ones on average, and mostly too low.", "formation_energies": "They are VASP's, all lowered by 0.08 eV, which is our DFT code's difference from it on single points at a charge of +2, each with its own elements. That is because VASP's PAW files here are lighter."}, "values": {"host_band_gap_in_HSE06_eV": 2.54, "stable_charges": [2, 1, 0], "further_charges_may_be_stable": true, "transition_levels": [{"charges": "+2/+1", "rests_on": "a hydrogen-like model with r²SCAN's band mass", "above_valence_band_eV": 2.41, "below_conduction_band_eV": 0.13, "kind": "shallow donor"}, {"charges": "+1/0", "rests_on": "a hydrogen-like model with r²SCAN's band mass", "above_valence_band_eV": 2.51, "below_conduction_band_eV": 0.03, "kind": "shallow donor"}], "formation_energy_with_fermi_level_at_valence_band_top_eV": {"+2": -4.17, "+1": -1.75, "0": 0.76}, "formation_energy_with_fermi_level_in_mid_gap_eV": -1.62, "growth_for_these_energies": {"favours_the_defect": "most", "chemical_potentials_from_elements_at_0_K_eV": {"Si": -2.73, "Zn": 0.0}, "in_equilibrium_with": ["elemental Zn", "solid Zn₂SiO₄ from the Materials Project"]}}, "bader_charges": {"method": "Bader's partition of r²SCAN's density in our DFT code, on VASP's structures and spins, in units of e. They are usually much smaller than formal charges.", "by_the_cell's_charge": {"+2": {"guest": 3.3, "atom_that_it_replaces": 1.29, "nearest_neighbours": [{"element": "O", "count": 4, "mean_charge": -1.51, "in_the_perfect_crystal": -1.29}]}}}, "second_code": {"method": "Our DFT code repeated the stable states in r²SCAN as single points on VASP's structures and spins, with its own PAW files and its own energies of the elements. It then searched each for a lower electronic state, with the spin free and the atoms held. The structures, the band edges, any change in a larger supercell and any hydrogen-like estimate are taken from the first calculation, so those aren't checked.", "formation_energy_from_the_elements_in_mid_gap": {"VASP_eV": -4.27, "dft_eV": -4.35, "difference_as_percent": -1.9}, "search_by_charge": {"+2": "It found no state more than 0.05 eV lower."}}}, "HSE06": {"method": {"name": "HSE06 supercell at one k-point, with the atoms relaxed from where r²SCAN left them after a search in PBEsol, and corrected for its size, with r²SCAN's changes of energy in a larger supercell of 140 atoms", "program": "Our DFT code, after the semilocal runs in VASP 6.6.1, with our own scripts for the search, the relaxations and the size correction", "known_error": "As it's run here, against 18 measured levels of s and p elements on a site (13 in Si or Ge), this method was 0.08 eV off on average, or 9% of the gap (36% at worst), and mostly too high, where guessing mid-gap is 32% off. That passed our mark. The tests of the method as it's run here weren't blind: the calculation, and our rules for which values count, were refined after results on those cases had been seen, though nothing was fitted to them."}, "values": {"host_band_gap_eV": 2.54, "stable_charges": [2, 1, 0], "further_charges_may_be_stable": true, "transition_levels": [{"charges": "+2/+1", "rests_on": "a hydrogen-like model with r²SCAN's band mass", "above_valence_band_eV": 2.41, "below_conduction_band_eV": 0.13, "kind": "shallow donor"}, {"charges": "+1/0", "rests_on": "a hydrogen-like model with r²SCAN's band mass", "above_valence_band_eV": 2.51, "below_conduction_band_eV": 0.03, "kind": "shallow donor"}]}}, "DD-RSH-CAM": {"method": {"name": "DD-RSH-CAM supercell at one k-point, with the atoms relaxed from where r²SCAN left them after a search in PBEsol, and corrected for its size, with r²SCAN's changes of energy in a larger supercell of 140 atoms", "program": "Our DFT code, after the semilocal runs in VASP 6.6.1, with our own scripts for the search, the relaxations and the size correction", "known_error": "As it's run here, against 16 measured levels of s and p elements on a site (13 in Si or Ge), this method was 0.10 eV off on average, or 10% of the gap (42% at worst), and mostly too high, where guessing mid-gap is 31% off. That passed our mark. It gave no value for 2 more. The tests of the method as it's run here weren't blind: the calculation, and our rules for which values count, were refined after results on those cases had been seen, though nothing was fitted to them."}, "values": {"host_band_gap_eV": 3.94, "stable_charges": [2, 1, 0], "further_charges_may_be_stable": true, "transition_levels": [{"charges": "+2/+1", "rests_on": "a hydrogen-like model with r²SCAN's band mass", "above_valence_band_eV": 3.81, "below_conduction_band_eV": 0.13, "kind": "shallow donor"}, {"charges": "+1/0", "rests_on": "a hydrogen-like model with r²SCAN's band mass", "above_valence_band_eV": 3.91, "below_conduction_band_eV": 0.03, "kind": "shallow donor"}]}}}, "agreement": "The functionals r²SCAN, HSE06 and DD-RSH-CAM agree that this defect can turn positive (a donor level), and that it is stable at a charge of +2, +1 and 0. A level counts here however deep it is, and needn't dope the crystal. Further charges may be stable in each. Of the levels that can be compared, (+2/+1) differs most: r²SCAN, HSE06 and DD-RSH-CAM make it shallow by the same hydrogen-like model, and differ by 2% of the gap. These results aren't independent: the hybrids start from r²SCAN's structures and spins, or from each other's, and try no other charge, and r²SCAN takes HSE06's band edges.", "formation_energy_from_the_elements_in_mid_gap": {"about": "The guest comes from its element at 0 K, and any atom that it replaces returns to its own, so no compound limits their chemical potentials. The Fermi level is in the middle of HSE06's gap, and each method has its own lowest charge there. The elements have r²SCAN's structures and magnetic orders in each method, but for weak moments and moves worth under 0.05 eV, and any change that r²SCAN found in a larger supercell is added in each. Unless it's noted otherwise, the r²SCAN and rev-vdW-DF2 values are VASP's, shifted by our DFT code's difference from it on single points in r²SCAN. The HSE06 value comes from the same code and supercells as its levels, with no dispersion forces. The rev-vdW-DF2 value comes from single points in VASP on r²SCAN's structures and spins, at each charge within 0.5 eV of the lowest in r²SCAN. HSE06's and rev-vdW-DF2's formation energies haven't been checked against measurements.", "r²SCAN": {"program": "VASP, shifted towards our DFT code", "charge": 2, "energy_eV": -4.35}, "HSE06": {"program": "our DFT code", "charge": 2, "energy_eV": -4.48, "by_charge_with_fermi_level_at_valence_band_top_eV": {"+2": -7.03}}, "rev-vdW-DF2": {"program": "VASP, shifted towards our DFT code", "charge": 2, "energy_eV": -4.33}, "agreement": {"on_the_sign": "they agree", "spread_eV": 0.15, "spread_as_percent_of_the_mean_size": 3}}, "explaining_quantities": {"about": "These are for the first supercell, and the charges that came out stable, except those whose energy is only an estimate. Each functional relaxes from the last one's structure, and stops once it's predicted to gain under 8 meV more (16 in r²SCAN, after its first step), so distances may be a few hundredths of an Å off its own minimum, or still the last one's. One k-point can split bonds that should be equal, by as much as 6% for a soft centre in a narrow gap, and so a splitting of that size doesn't show a real distortion. A guest's move off its site may be false too. Orbitals are Kohn–Sham ones at the supercell's one k-point, which misses the band edges, and count from that functional's own valence-band top with no correction for the cell's charge, so they aren't transition levels. The nearest atoms needn't all be bonded.", "host_band_edges_on_r²SCAN's_structure_with_the_mean_potentials_aligned": {"r²SCAN": {"valence_band_top_eV": 0.0, "conduction_band_bottom_eV": 1.23}, "HSE06": {"valence_band_top_eV": -0.91, "conduction_band_bottom_eV": 1.63}}, "host_static_permittivity_in_r²SCAN_principal_values": [8.8, 8.8, 9.7], "r²SCAN": {"moments_and_shares": "within VASP's atomic spheres", "nearest_atoms_of_the_replaced_atom_Å": {"O": [1.97, 1.97, 1.97, 1.98]}, "by_charge": {"+2": {"nearest_atoms_Å": {"O": [1.66, 1.66, 1.66, 1.66]}, "guest_off_its_site_Å": 0.02, "largest_move_of_a_host_atom_Å": 0.32, "the_cell's_moment_μB": 0, "highest_filled_orbital": {"eV": -0.19, "percent_on_the_guest": 0}, "lowest_empty_orbital": {"eV": 1.95, "percent_on_the_guest": 1}}}}, "HSE06": {"moments_and_shares": "Hirshfeld's and Voronoi's, in our DFT code", "nearest_atoms_of_the_replaced_atom_Å": {"O": [1.97, 1.97, 1.97, 1.98]}, "by_charge": {"+2": {"nearest_atoms_Å": {"O": [1.66, 1.66, 1.66, 1.66]}, "guest_off_its_site_Å": 0.01, "largest_move_of_a_host_atom_Å": 0.32, "the_cell's_moment_μB": 0, "highest_filled_orbital": {"eV": -0.21, "percent_on_the_guest": 0}, "lowest_empty_orbital": {"eV": 3.23, "percent_on_the_guest": 1}}}}, "DD-RSH-CAM": {"moments_and_shares": "Hirshfeld's and Voronoi's, in our DFT code", "nearest_atoms_of_the_replaced_atom_Å": {"O": [1.97, 1.97, 1.97, 1.98]}, "by_charge": {"+2": {"nearest_atoms_Å": {"O": [1.65, 1.65, 1.65, 1.65]}, "guest_off_its_site_Å": 0.01, "largest_move_of_a_host_atom_Å": 0.33, "the_cell's_moment_μB": 0, "highest_filled_orbital": {"eV": -0.23, "percent_on_the_guest": 0}, "lowest_empty_orbital": {"eV": 4.63, "percent_on_the_guest": 1}}}}}, "structure": {"host": {"relaxed_in": "r²SCAN", "relaxed_by": "our DFT code", "cell": {"a": 3.235, "c": 5.212}, "sites": [["Zn", "2b", "1/3", "2/3", 0], ["O", "2b", "1/3", "2/3", 0.3796]], "starting_structure": "a measured one from the Crystallography Open Database"}, "defect_in_r²SCAN": {"supercell_vectors_Å": [[9.706, 0.0, 0.0], [4.853, 8.406, 0.0], [0.0, 0.0, 10.423]], "the_16_nearest_atoms_from_the_guest_by_charge_Å": {"+2": [["O", 0.01, 0.01, 1.66], ["O", 1.37, -0.78, -0.54], ["O", -1.36, -0.78, -0.54], ["O", 0.01, 1.57, -0.54], ["Zn", -1.66, -0.95, 2.59], ["Zn", 1.66, -0.95, 2.6], ["Zn", 0.0, 1.92, 2.6], ["Zn", -1.61, -0.93, -2.65], ["Zn", 1.61, -0.93, -2.65], ["Zn", 0.0, 1.86, -2.66], ["O", 0.0, 0.0, -3.25], ["Zn", -1.6, -2.85, -0.01], ["Zn", -3.26, 0.04, -0.01], ["Zn", 1.62, -2.84, -0.01], ["Zn", -1.65, 2.82, -0.01], ["Zn", 3.27, 0.04, -0.01]]}}}, "notes": {"on all the methods": ["Charges from +2 to 0 were calculated, in a supercell of 72 atoms whose images lie 9.7 Å apart. There, at one mean-value k-point, away from Γ, VASP relaxed 14 defect structures with PBEsol, and then, with r²SCAN, the best at each charge that the defect held. A relaxation stops, often at its first step in the second functional, once it is predicted to gain under 4 meV more in the first or 8 meV in the second (16 after its first step), and that gain is counted. One that runs out of steps may have up to 50 meV left. The size correction (after Kumagai and Oba) uses a static permittivity of 8.8 to 9.7 by axis. Of the structures in PBEsol, 4 began from random distortions, at a charge of +2. Where PBEsol left other forms near the best there, the lowest few were relaxed in r²SCAN too. That stage found no clearly lower state that is counted.", "No run was made at a negative charge, since the search stops where PBEsol shows no level of the defect's own for more electrons, so such a state isn't ruled out.", "Only the nearest neighbours are listed, so longer bonds may be left out.", "Every value leaves out spin–orbit coupling, which in r²SCAN narrows the host's gap by 0.02 eV (2%).", "The host was relaxed with its symmetry kept. On a coarser k-mesh that both codes took, VASP's gap with the supercell's PAW files differs from our DFT code's in HSE06 by −0.058 eV (−2.3%), and in DD-RSH-CAM by −0.083 eV (−2.1%). The conduction-band bottom is set by our DFT code's gap, so depths below it from VASP's cells would change by as much against VASP's own.", "DD-RSH-CAM's share of exact exchange comes from the electronic permittivity in r²SCAN, and wasn't made self-consistent. Fitted to the screening in the random-phase approximation on r²SCAN's bands, its inverse range is 1.40 Å⁻¹.", "The search can still miss a lower structure. In 91 settled defects of a random sample, twelve further random starting structures at each charge that they held lowered the least energy at some Fermi level by over 0.1 eV in 11, in r²SCAN's first supercell. The median of those falls was 0.4 eV (17% of the gap), and the largest 1.9 eV. Counting unstable charges too, 27 of 424 states fell by over 0.1 eV. This record's values include no such further random structures.", "To scale any error here, 0.1 eV is 3.9% of this crystal's gap in HSE06. The tests and other runs of ours that the methods' notes cite mostly used earlier builds of the programs."], "on r²SCAN": ["Aligned by the mean electrostatic potential, HSE06's valence-band top lies 0.92 eV below r²SCAN's, and its conduction-band bottom 0.40 eV above r²SCAN's, whose gap is 1.23 eV with the supercell's settings. Unless it is said below, a deep level stays put while those edges move, so its depth changes by that edge's shift.", "With r²SCAN, VASP also relaxed the states that are stable or nearly so in a larger supercell, of 140 atoms whose images lie 12.4 Å apart, and corrected them likewise. That changed their energies by −0.11 eV at +2. The results include those changes, while the structures are the first cell's. Any other charge takes the change of the nearest one that was repeated. Counting from the valence-band top, the first cell alone gave (+2/+1) shallow, about 0.13 eV from the conduction-band bottom by a hydrogen-like model; (+1/0) shallow, about 0.034 eV from the conduction-band bottom by a hydrogen-like model. A still larger cell might move the formation energy by up to as much again, either way.", "The level (+2/+1) is shallow: no deeper state of its electron was found by a search that began in PBEsol, and a hydrogen-like model with a calculated band mass of 0.2 free-electron masses binds it by roughly 0.13 eV. The level (+1/0) is shallow: no deeper state of its electron was found by a search that began in PBEsol, and a hydrogen-like model with a calculated band mass of 0.2 free-electron masses binds it by roughly 0.034 eV.", "At a charge of +2, it has 4 O at 1.66 Å, where Zn had 4 O at 1.97 Å.", "O₂ is taken as no richer than at 1000 K and 1 bar, and all else is at 0 K. With the Fermi level less than 2.08 eV above the valence-band top its energy is below zero, so it would form until it had pushed the Fermi level back.", "HSE06 often makes so wide a gap too narrow, by a few tenths of an eV or, in the widest, by over 2 eV, so levels may lie further from one edge or both than is given, and one just inside the true gap may be missed. The edges' error also passes into the formation energies of charged states, and of those with a shallow or localised carrier.", "The chemical potentials rest on energies at 0 K in r²SCAN, by our DFT code, of the elements, the host and any competing phases, each relaxed within its symmetry and searched for lower magnetic states in small cells. Those phases were picked from lists of known and predicted crystals by earlier calculations and learned potentials' estimates, so one may have been missed. Unmeasured cells that seem to be only the host with a little of the guest weren't counted."], "on HSE06": ["Our DFT code then relaxed the perfect cell and two of the defect's structures in HSE06, on the same lattice. The perfect cell's atoms moved by up to 0.01 Å, which gained 0.00 eV, and the defect's structures were given the same moves beforehand. The valence-band top and the gap of 2.54 eV are HSE06's by our DFT code for the crystal's own cell, whose atoms were relaxed likewise, but on a k-mesh and with its symmetry kept. That hardly changed the gap.", "At each structure's end our DFT code searched for a lower electronic state, with the net spin free. The atoms were held in that search, so it can miss a state that is lower only once they have moved. For the states that count it found none more than 0.03 eV lower.", "With r²SCAN, VASP also relaxed the states that are stable or nearly so in a larger supercell, of 140 atoms whose images lie 12.4 Å apart, and corrected them likewise. That changed their energies by −0.11 eV at +2. HSE06 wasn't run in that cell, and its energies at those charges are given the same changes. Any other charge takes the change of the nearest one that was repeated.", "As the Fermi level rises through the gap, the defect's charge goes from +2 to +1, then 0. (+2/+1) is shallow: no deeper state of its electron was found, and a hydrogen-like model with a calculated band mass of 0.2 free-electron masses binds it by roughly 0.13 eV. (+1/0) is shallow: no deeper state of its electron was found, and a hydrogen-like model with a calculated band mass of 0.2 free-electron masses binds it by roughly 0.034 eV. No negative state was found to be stable in the gap.", "Counting from the valence-band top, the study from r²SCAN's energies, in the same gap, has (+2/+1) shallow, about 0.13 eV from the conduction-band bottom by a hydrogen-like model; (+1/0) shallow, about 0.034 eV from the conduction-band bottom by a hydrogen-like model.", "At a charge of +2, it has 4 O at 1.66 Å, where Zn had 4 O at 1.97 Å.", "In HSE06 some of the charge is in a band at a charge of +1, so that state is left out.", "The defect's own relaxation in HSE06 gained 0.01 eV at +2.", "These further numbers aren't settled. A state at a charge of +1 isn't counted, since some of the charge is in a band. If it is counted, then by HSE06's own states, at +2 and +1, (+2/+1) lies 0.06 eV inside the conduction band. The energy of so spread an electron depends on the cell. At its one k-point, the perfect crystal's lowest empty level lies 0.87 eV above the conduction-band bottom, and the electron gains up to 0.15 eV by exchange with itself.", "A shallow level's depth isn't the hybrid's own, since the model takes the mass and permittivity that the study in r²SCAN used. HSE06 often makes so wide a gap too narrow, by a few tenths of an eV or, in the widest, by over 2 eV, so levels may lie further from one edge or both than is given, and one just inside the true gap may be missed."], "on DD-RSH-CAM": ["Our DFT code then relaxed the perfect cell and two of the defect's structures in DD-RSH-CAM, on the same lattice. The perfect cell's atoms moved by up to 0.01 Å, which gained 0.01 eV, and the defect's structures were given the same moves beforehand. The valence-band top and the gap of 3.94 eV are DD-RSH-CAM's by our DFT code for the crystal's own cell, whose atoms were relaxed likewise, but on a k-mesh and with its symmetry kept. That hardly changed the gap. DD-RSH-CAM's share of exact exchange falls from 100% at short range to 23% at long range, which is the inverse of the crystal's electronic permittivity, and is half way between at 0.3 Å.", "At each structure's end our DFT code searched for a lower electronic state, with the net spin free. The atoms were held in that search, so it can miss a state that is lower only once they have moved. For the states that count it found none more than 0.03 eV lower.", "With r²SCAN, VASP also relaxed the states that are stable or nearly so in a larger supercell, of 140 atoms whose images lie 12.4 Å apart, and corrected them likewise. That changed their energies by −0.11 eV at +2. DD-RSH-CAM wasn't run in that cell, and its energies at those charges are given the same changes. Any other charge takes the change of the nearest one that was repeated.", "As the Fermi level rises through the gap, the defect's charge goes from +2 to +1, then 0. (+2/+1) is shallow: no deeper state of its electron was found, and a hydrogen-like model with a calculated band mass of 0.2 free-electron masses binds it by roughly 0.13 eV. (+1/0) is shallow: no deeper state of its electron was found, and a hydrogen-like model with a calculated band mass of 0.2 free-electron masses binds it by roughly 0.034 eV. No negative state was found to be stable in the gap.", "Counting from the valence-band top, the study from r²SCAN's energies, in HSE06's gap of 2.5 eV, has (+2/+1) shallow, about 0.13 eV from the conduction-band bottom by a hydrogen-like model; (+1/0) shallow, about 0.034 eV from the conduction-band bottom by a hydrogen-like model.", "At a charge of +2, it has 4 O at 1.65 Å, where Zn had 4 O at 1.97 Å.", "In DD-RSH-CAM some of the charge is in a band at a charge of +1, so that state is left out.", "The defect's own relaxation in DD-RSH-CAM gained 0.03 eV at +2.", "These further numbers aren't settled. A state at a charge of +1 isn't counted, since some of the charge is in a band. If it is counted, then by DD-RSH-CAM's own states, at +2 and +1, (+2/+1) lies 0.24 eV below the conduction-band bottom. The energy of so spread an electron depends on the cell. At its one k-point, the perfect crystal's lowest empty level lies 0.88 eV above the conduction-band bottom, and the electron gains up to 0.43 eV by exchange with itself.", "A shallow level's depth isn't the hybrid's own, since the model takes the mass and permittivity that the study in r²SCAN used. In our tests on oxides of Zn, Cd or main-group metals, DD-RSH-CAM's gap was usually wider than the measured one, in nine of them by 0.7 eV on average. So this gap may be too wide, and levels may lie nearer one edge or both than is given."]}, "run_times": ["HSE06 single point, with a search for lower states, in our DFT code (72 atoms): 217 s on 8 vCPUs (AMD EPYC).", "HSE06 relaxation, with a search for lower states, in our DFT code (72 atoms): 137 s on 8 vCPUs (AMD EPYC).", "HSE06 band edges of the host in our DFT code (4 atoms): 7 s on 16 vCPUs (AMD EPYC).", "HSE06 relaxation of the host's own cell in our DFT code (4 atoms): 24 s on 8 vCPUs (Intel Xeon).", "HSE06 band edges of the host in our DFT code (4 atoms): 31 s on 8 vCPUs (Intel Xeon).", "HSE06 relaxation, with a search for lower states, in our DFT code, 2 runs (72 atoms): 16 to 19 s each on one H100.", "DD-RSH-CAM single point, with a search for lower states, in our DFT code (72 atoms): 311 s on 8 vCPUs (AMD EPYC).", "DD-RSH-CAM relaxation, with a search for lower states, in our DFT code (72 atoms): 222 s on 8 vCPUs (AMD EPYC).", "DD-RSH-CAM band edges of the host in our DFT code (4 atoms): 9 s on 16 vCPUs (AMD EPYC).", "DD-RSH-CAM relaxation of the host's own cell in our DFT code (4 atoms): 46 s on 8 vCPUs (Intel Xeon).", "DD-RSH-CAM band edges of the host in our DFT code (4 atoms): 44 s on 8 vCPUs (Intel Xeon).", "DD-RSH-CAM relaxation, with a search for lower states, in our DFT code, 2 runs (72 atoms): 24 to 30 s each on one H200.", "HSE06 single point of a reference in our DFT code, 2 runs (2 atoms): 11 to 28 s each on 8 vCPUs (AMD EPYC).", "r²SCAN single point, with a search for lower states, in our DFT code, 2 runs (72 atoms): 30 to 59 s each on 8 vCPUs (AMD EPYC).", "r²SCAN single point of a reference in our DFT code, 2 runs (2 atoms): 3 to 6 s each on 8 vCPUs (AMD EPYC)."]}